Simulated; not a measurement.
{"formula": "La2AuAs2O", "space_group": "C2/m", "property": "relaxed structure and formation energy", "method": {"name": "r²SCAN", "program": "dft", "known_error": "On compounds other than oxides and halides in our tests, it missed measured formation enthalpies by 0.06 eV per atom and volumes by 1.6% on average. Its competing phases and elements may have used one too. Put on one zero, their energies agreed within 0.13 meV per atom in nine of ten, but about one magnetic run in fifty ended in another state."}, "notes": ["A learned potential took the relaxation's first steps, and DFT finished it. No distortion of lower symmetry was looked for, except any that an order of spins or orbitals brings, so the crystal may be unstable against one.", "The values with spin–orbit coupling rest on a further run, with no atom moved. All the others leave it out.", "The hull is built from a list of measured and predicted phases of these elements, in the same method. Most of those were relaxed by a learned potential and then loosely by DFT, which in a few left the potential's cell as it was.", "In our tests the cohesive energies of 22 transition metals missed by 0.4 eV per atom on average, and a compound carries its elements' errors in proportion.", "A label such as La1 counts that element's sites, in the structure's order.", "The formation energy is relative to double hcp La, fcc Au, black As (not its usual form) and O₂ molecules.", "Our list of phases has no other structure of this formula, so none was compared."], "caution": "Some of these results are doubtful; see the notes after them.", "values": {"formation_energy_eV_per_atom": -1.918, "energy_above_hull_meV_per_atom": 0, "cohesive_energy_eV_per_atom": 5.23, "band_gap_eV": 0.09, "gap_is_direct": false, "least_direct_gap_eV": 0.21, "density_g_per_cm3": 7.9, "volume_Å3_per_atom": 22.45, "magnetic_order": "none", "formation_energy_with_spin_orbit_eV_per_atom": -1.923, "band_gap_with_spin_orbit_eV": 0.12, "least_direct_gap_with_spin_orbit_eV": 0.25, "dimensions_of_bonding": 3, "is_polar": false, "nearest_neighbours_Å": {"As–As": 2.43, "La–O": 2.43, "Au–As": 2.52}, "neighbours": {"La1": "3 O (1 at 2.43 and 2 at 2.45 Å), 4 As (1 at 3.12, 2 at 3.28 and 1 at 3.41 Å) and 2 Au at 3.44 Å [1 more As at 3.76 Å]", "La2": "1 O at 2.44 Å, 5 As (2 at 3.10, 2 at 3.12 and 1 at 3.36 Å) and 3 Au (1 at 3.24 and 2 at 3.38 Å) [2 more As at 3.54 Å]", "Au": "3 As (2 at 2.52 and 1 at 2.56 Å) and 5 La (1 at 3.24, 2 at 3.38 and 2 at 3.44 Å) [AuAs₃ trigonal plane]", "As1": "2 Au at 2.52 Å (122° apart) and 5 La at 3.10 to 3.41 Å", "As2": "1 As at 2.43 Å, 1 Au at 2.56 Å (As–As–Au 107°) and 4 La (2 at 3.12 and 2 at 3.28 Å)", "O": "4 La (1 at 2.43, 1 at 2.44 and 2 at 2.45 Å)"}, "shortest_distances_of_other_pairs_Å": {"La–La": 3.77}, "lowest_mixture_of_other_formulas": [{"formula": "La10Au3As8O10", "space_group": "I4/m", "share_of_atoms": 0.517, "formation_energy_eV_per_atom": -2.473, "structure_is_by_analogy": true}, {"formula": "LaAs", "space_group": "Fm-3m", "share_of_atoms": 0.2, "formation_energy_eV_per_atom": -1.838, "structure_is_from": "the Materials Project"}, {"formula": "La2AuAs3", "space_group": "Pnma", "share_of_atoms": 0.2, "formation_energy_eV_per_atom": -1.241, "structure_is_by_analogy": true}, {"formula": "Au", "share_of_atoms": 0.083}], "energy_above_that_mixture_meV_per_atom": -25}, "structure": {"cell": {"a": 15.634, "b": 4.393, "c": 10.361, "beta": 130.79}, "sites": [["La", "4i", 0.1356, 0, 0.318], ["La", "4i", 0.1772, 0, 0.7362], ["Au", "4i", 0.4135, 0, 0.1278], ["As", "4i", 0.1463, 0, 0.0279], ["As", "4i", 0.4456, 0, 0.5459], ["O", "4i", 0.2769, 0, 0.628]], "relaxed_in": "r²SCAN", "before_relaxation": {"source": "a calculated one, made by putting other elements into a structure from the Materials Project or the Crystallography Open Database and relaxing it with the learned potential PET-OMat", "space_group": "C2/m", "cell": {"a": 15.619, "b": 4.386, "c": 10.428, "beta": 130.5}, "sites": [["La", "4i", 0.1369, 0, 0.321], ["La", "4i", 0.1756, 0, 0.7375], ["Au", "4i", 0.4136, 0, 0.1287], ["As", "4i", 0.1484, 0, 0.0333], ["As", "4i", 0.4467, 0, 0.5482], ["O", "4i", 0.276, 0, 0.6269]]}}, "notes_on_the_results": {"notes": ["With a gap as narrow as this crystal's, r²SCAN can put the wrong valley lowest, as it does in Ge.", "In a separate calculation of its elastic constants at 0 K, a strain lowered the structure's energy, so it came out mechanically unstable. These values are for it undistorted.", "The relaxed crystal is itself among the listed phases, one built by analogy with a form of La₂AuP₂O.", "No moments survive from a start with parallel spins.", "The band gap is indirect, from Γ to a point near k = (0.58, 0.02, −0.38). At their nearest, the two edges' k-points lie 0.26 Å⁻¹ apart. The least direct gap lies at Γ. Here k is in the reciprocal axes of the conventional cell.", "Spin–orbit coupling changes the gap little, and narrows the direct gaps little on average, so the bands are taken not to be inverted by it.", "In r²SCAN, a gap as narrow as this crystal's is often half the real one, or less."]}, "run_times": {"relaxation_and_ground_state": ["r²SCAN single point, 5 runs (12 atoms): from 12 s (48 k-points) to 30 s (160 k-points) on 4 vCPUs (AMD EPYC), summing to 98 s.", "r²SCAN single point (12 atoms, 192 k-points): 13 s on 16 vCPUs (AMD EPYC).", "r²SCAN relaxation (12 atoms, 81 k-points, 6 steps): 17 s on 16 vCPUs (AMD EPYC).", "r²SCAN single point with band energies (12 atoms, 81 k-points, bands at 148 k-points): 20 s on 16 vCPUs (AMD EPYC).", "r²SCAN single point with band energies, 2 runs (12 atoms, 81 k-points): 21 s (bands at 25 k-points) and 24 s (bands at 32 k-points) on 4 vCPUs (AMD EPYC).", "r²SCAN+SOC single point with band energies, 2 runs (12 atoms, 48 k-points): 19 s (bands at 12 k-points) and 21 s (with a search for the band edges over many further k-points) on 16 vCPUs (AMD EPYC).", "Together these used 34 vCPU-minutes."]}}